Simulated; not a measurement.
{"formula": "MnWF6", "space_group": "R-3", "property": "surface energy and band edges", "of": {"face": "(0 1 -1 2)", "termination": "F, with 2 F at 1.36 Å beneath it as cut"}, "method": {"name": "r²SCAN+U (U = 1.7 eV on Mn and 3 eV on W) on a slab, with HSE06 for the band edges that are marked so", "program": "dft", "known_error": "Magnets with a gap are untested, and on ten faces of other crystals ionisation energies were on average 0.8 eV too low in r²SCAN and 0.4 eV off in HSE06, and up to 1.7 and 1.1 too low. No slab in those tests had a U."}, "notes": ["Those differ slightly, which adds to the error of any difference between the runs, and can by itself fail a check.", "The slab was started in the crystal's magnetic order, and no other was tried at the face.", "The band edges are the crystal's own, and leave out the face's states in the gap.", "The moments are sizes, for each element's outermost atoms, however deep those lie. Each is within a sphere whose radius is about 0.4 of its atom's shortest bond, so a change in that bond at the face changes the value by that alone.", "The cut parts a slightly buckled plane of atoms, and a face that ends in the whole plane can have very different values.", "The cut breaks 6.7 Mn–F (2.11 Å) bonds per nm², for the two new faces together.", "The slab is bare and stoichiometric. A learned potential (PET-OMat) chose its cut and starting positions, from which r²SCAN+U relaxed it, with its middle held. A reconstruction may have been missed.", "The values leave out spin–orbit coupling.", "The remaining notes are on the crystal's structure and ground state.", "The gap in r²SCAN+U may be too narrow, but a U on Mo or W can also open a gap in a crystal that is really a metal.", "The magnetic orders were compared without spin–orbit coupling, which is strong on W, and can change which is lowest.", "r²SCAN+U can choose the wrong magnetic order, or give one to a crystal that really has none."], "caution": "Some of these results are doubtful; see the notes after them.", "values": {"surface_energy_J_per_m2": 0.32, "ionisation_energy_eV": 7.07, "electron_affinity_eV": 4.78, "ionisation_energy_hse06_eV": 6.7, "electron_affinity_hse06_eV": 4.65, "gap_at_face_eV": 1.9, "filled_surface_states_above_valence_top_eV": 0.39, "tensile_surface_stress_averaged_over_directions_N_per_m": -0.1, "outer_atoms_move_out_from_slab_middle_A": {"F": 0.01}, "moment_within_spheres_of_topmost_atoms_μB": {"W": 0.84, "Mn": 4.16}, "their_moment_within_spheres_in_the_crystal_μB": {"W": 0.95, "Mn": 4.27}}, "structure": {"cell": {"a": 5.205, "c": 14.66}, "sites": [["Mn", "3a", 0, 0, 0], ["W", "3b", 0, 0, 0.5], ["F", "18f", 0.0149, 0.38, 0.248]], "relaxed_in": "r²SCAN+U (U = 1.7 eV on Mn and 3 eV on W)", "starting_structure": "a calculated one from the Alexandria database", "slab": {"atoms": 40, "thickness_A": 19.2, "surface_cell": {"a": 5.2, "b": 5.74, "gamma": 90.0}}}, "ground_state": {"method": "r²SCAN+U", "program": "dft", "energy_above_hull_meV_per_atom": 0, "magnetic_order": "ferrimagnetic"}, "notes_on_the_results": {"notes": ["In HSE06 the crystal and the slab may have their open shells in different states, so its band edges are less sure.", "In the slab's middle, the orbitals that have a U started from the crystal's own filling. Near its faces they went on from a thinner slab's, which had started from that too. The free atoms were slightly shaken. Some or all of the outer W ions ended in another filling than the crystal's. The outer ions' other fillings weren't searched, and one may lie lower."]}, "run_times": {"this_property": ["The learned potential PET-OMat, first guess at the structure, which DFT may not use (8 atoms): 13 s on 4 vCPUs (AMD EPYC).", "The learned potential PET-OMat, screening and relaxations of candidate slabs, 3 runs (at most 96 atoms): from 1.7 min (1 face) to 11 min (14 faces) on 16 vCPUs (AMD EPYC), summing to 15 min.", "r²SCAN+U relaxation in a fixed cell, 7 runs (spin-polarised): from 16 s (8 atoms, 112 k-points, 5 steps) to 2.4 min (32 atoms, 12 k-points, cell with vacuum, 11 steps) on 16 vCPUs (AMD EPYC), summing to 7.7 min.", "r²SCAN+U single point, 3 runs (8 atoms, spin-polarised): from 14 s (112 k-points) to 17 s (120 k-points) on 4 vCPUs (AMD EPYC), summing to 46 s.", "r²SCAN+U single point, 5 runs (spin-polarised, cell with vacuum): from 12 s (24 atoms, 9 k-points) to 47 s (40 atoms, 16 k-points) on 16 vCPUs (AMD EPYC), summing to 2.1 min.", "r²SCAN+U single point with band energies (40 atoms, 16 k-points, bands at 38 k-points, spin-polarised, cell with vacuum): 1.9 min on 16 vCPUs (AMD EPYC).", "r²SCAN+U single point with band energies (8 atoms, 4×4×4 k-mesh, bands at 1 k-point, spin-polarised): 7 s on 4 vCPUs (AMD EPYC).", "HSE06 single point (8 atoms, 4×4×4 k-mesh, spin-polarised): 12 s on 16 vCPUs (AMD EPYC).", "PBEsol+U single point, 2 runs (8 atoms, 25 k-points, spin-polarised): 4 to 5 s each on 4 vCPUs (AMD EPYC).", "PBEsol+U search for the lowest filling of the orbitals (8 atoms, 25 k-points, spin-polarised, light settings): 7 s on 4 vCPUs (AMD EPYC).", "HSE06 single point, 2 runs (spin-polarised): 27 s (8 atoms, 4×4×4 k-mesh) and 29 min (24 atoms, 9 k-points, cell with vacuum) on 16 vCPUs (AMD EPYC).", "Together these used 15 vCPU-hours.", "These runs were for 3 cuts of its faces together."]}}